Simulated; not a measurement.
{"formula": "VFeNiAl", "space_group": "F-43m", "property": "orbital make-up of the electronic states", "method": {"name": "r²SCAN, with Löwdin's projections of the states", "program": "our DFT code", "known_error": "In our tests on 61 crystals, our DFT code and VASP agreed within 0.05 eV on a centre and 1 point on a share nine times in ten, but another choice of orbitals often changes a share by 10 to 60% of itself, and typically moves a centre by 0.1 eV, or by 0.3 for an early metal's d and 0.7 for a metal's p."}, "notes": ["Our DFT code projects the states on free atoms' orbitals, made orthogonal by Löwdin's method, and our own script averages over energy, so counts and shares are approximate.", "A shell's centre is the mean energy of the middle 80% of its filled states, over all its element's atoms, and its marks are the means around their 10% and 90% points. Its count includes its share of the bonds, so a formally empty shell has one too.", "Energies are from the Fermi level, and states are counted down to −12 eV, or −17 for V 3d and Al 3p. A shell may have gaps between its marks, so its centre is a mean and needn't be a level. Weight in a distant band can pull a mark far out, and the centre too.", "Densities of states are of both spins, and are converged to about 5%, except beside narrow peaks and in dips. Those at the Fermi level are averaged over about 0.1 eV, so beside a steep edge they take in its tail.", "The rest of the states lies in shells that aren't named, such as most elements' outer s, or in no orbital, as between the atoms. Most metals' empty p shells aren't projected on, so their neighbours' counts and shares take in part of that weight.", "The remaining notes are on the crystal's structure and ground state.", "r²SCAN puts the magnetic metals Cr, Fe and Co too low in energy beside many of their compounds, so one that has been made can seem unstable, most of all where that element is among its competing phases.", "r²SCAN can give a metal moments that are too large, or that the real one lacks, and can choose the wrong order."], "values": {"filled_shells": {"V 3d": {"electrons_per_atom": 3.9, "centre_eV": -2.29, "lower_mark_eV": -4.7, "upper_mark_eV": -0.5}, "Fe 3d": {"electrons_per_atom": 7.0, "centre_eV": -1.85, "lower_mark_eV": -3.9, "upper_mark_eV": -0.8}, "Ni 3d": {"electrons_per_atom": 8.8, "centre_eV": -2.81, "lower_mark_eV": -4.2, "upper_mark_eV": -1.2}, "Al 3p": {"electrons_per_atom": 2.7, "centre_eV": -3.6, "lower_mark_eV": -6.2, "upper_mark_eV": -1.1}}, "states_at_the_fermi_level_per_eV_per_atom": 0.19, "mean_states_per_eV_per_atom_in_ranges_from_the_fermi_level": {"−1.5 to 0 eV": 0.93, "−0.3 to 0 eV": 0.48, "0 to 0.3 eV": 0.13, "0 to 1.5 eV": 0.88}, "shares_at_the_fermi_level_percent": {"V 3d": 53, "Fe 3d": 20, "Ni 3d": 16, "Al 3p": 7, "the rest": 4}, "states_at_the_fermi_level_per_eV_per_atom_of_its_element": {"V 3d": 0.41, "Fe 3d": 0.15, "Ni 3d": 0.12, "Al 3p": 0.056}}, "structure": {"cell": {"a": 5.741}, "sites": [["V", "4a", 0, 0, 0], ["Fe", "4c", 0.25, 0.25, 0.25], ["Ni", "4d", 0.75, 0.75, 0.75], ["Al", "4b", 0.5, 0.5, 0.5]], "relaxed_in": "r²SCAN", "starting_structure": "a calculated one from the Open Quantum Materials Database"}, "ground_state": {"method": "r²SCAN", "program": "our DFT code", "energy_above_hull_meV_per_atom": 61, "magnetic_order": "ferromagnetic"}, "notes_on_the_results": {"notes": ["Within 1.5 eV of the Fermi level the density of states, per eV and atom and averaged over about 0.1 eV, is highest (1.88) at +0.85 eV. It stays above half of that from +0.58 to +1.13 eV. Within 1.5 eV of the Fermi level it is lowest (0.13) at +0.10 eV."]}, "run_times": {"this_property": ["Our DFT code, r²SCAN single point with density of states (4 atoms, 11×11×11 k-mesh, 20×20×20 k-mesh for the density of states, spin-polarised): 42 s on 4 vCPUs (AMD EPYC)."]}}